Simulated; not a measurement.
{"formula": "Gd2O2Te", "space_group": "I4/mmm", "property": "orbital make-up of the electronic states", "method": {"name": "r²SCAN, with Löwdin's projections of the states", "program": "our DFT code", "known_error": "In our tests on 61 crystals, our DFT code and VASP agreed within 0.05 eV on a centre and 1 point on a share nine times in ten, but another choice of orbitals often changes a share by 10 to 60% of itself, and typically moves a centre by 0.1 eV, or by 0.3 for an early metal's d and 0.7 for a metal's p."}, "notes": ["Our DFT code projects the states on free atoms' orbitals, made orthogonal by Löwdin's method, and our own script averages over energy, so counts and shares are approximate.", "A shell's centre is the mean energy of the middle 80% of its filled states, over all its element's atoms, and its marks are the means around their 10% and 90% points. Its count includes its share of the bonds, so a formally empty shell has one too.", "What a shell has below the lowest energy that is counted, as in the 2s bands of N, O and F, is left out, so its count can be short.", "r²SCAN puts Gd's filled 4f states about 3 eV too high, and its empty ones too low.", "Energies are from the valence-band top, and states are counted down to −12 eV, or −17 for Te 5s. A shell may have gaps between its marks, so its centre is a mean and needn't be a level. Weight in a distant band can pull a mark far out, and the centre too.", "The shares of the highest filled and the lowest empty state are means over any states that are degenerate with them. Those within 0.3 eV can differ, since a flatter band nearby can outweigh that state.", "The rest of the states lies in shells that aren't named, such as most elements' outer s, or in no orbital, as between the atoms. Most metals' empty p shells aren't projected on, so their neighbours' counts and shares take in part of that weight.", "The d shell of Gd is wide enough to take in part of the neighbours' states, so its weight in the filled states can be too high.", "These states are calculated without spin–orbit coupling, which would split Gd 4f and Te 5p.", "The remaining notes are on the crystal's structure and ground state.", "The gap in r²SCAN is typically 20 to 30% too narrow, by our tests.", "r²SCAN can choose the wrong magnetic order, or give one to a crystal that really has none."], "caution": "The crystal's structure or ground state is in some doubt; see the notes after the results.", "structure": {"cell": {"a": 3.963, "c": 12.617}, "sites": [["Gd", "4e", 0, 0, 0.3388], ["O", "4d", 0, 0.5, 0.25], ["Te", "2a", 0, 0, 0]], "relaxed_in": "r²SCAN", "starting_structure": "a measured one from the Crystallography Open Database"}, "values": {"filled_shells": {"Gd 5d": {"electrons_per_atom": 1.4, "centre_eV": -3.9, "lower_mark_eV": -6.7, "upper_mark_eV": -1.6}, "Gd 4f": {"electrons_per_atom": 7.1, "centre_eV": -4.5, "lower_mark_eV": -4.9, "upper_mark_eV": -3.9}, "O 2p": {"electrons_per_atom": 4.8, "centre_eV": -3.93, "lower_mark_eV": -5.0, "upper_mark_eV": -2.5}, "Te 5s": {"electrons_per_atom": 1.7, "centre_eV": -10.42, "lower_mark_eV": -10.8, "upper_mark_eV": -9.2}, "Te 5p": {"electrons_per_atom": 4.7, "centre_eV": -1.87, "lower_mark_eV": -3.6, "upper_mark_eV": -0.5}}, "shares_within_0.3_eV_of_the_valence_band_top_percent": {"Te 5p": 81, "Gd 5d": 12, "O 2p": 4, "Gd 4f": 2, "the rest": 1}, "shares_within_0.3_eV_of_the_conduction_band_bottom_percent": {"Gd 5d": 64, "Gd 4f": 4, "O 2p": 3, "Te 5p": 1, "the rest": 28}, "shares_of_the_highest_filled_state_percent": {"Te 5p": 82, "Gd 5d": 10, "O 2p": 5, "Gd 4f": 3, "the rest": 1}, "shares_of_the_lowest_empty_state_percent": {"Gd 5d": 60, "O 2p": 5, "Gd 4f": 1, "the rest": 35}}, "ground_state": {"method": "r²SCAN", "program": "our DFT code", "energy_above_hull_meV_per_atom": 0, "magnetic_order": "antiferromagnetic"}, "notes_on_the_results": {"notes": ["The remaining notes are on the crystal's structure and ground state.", "In rougher runs, whose k-points may differ, another magnetic order has nearly the lowest one's energy, and a gap in r²SCAN that is about 0.3 eV narrower."]}, "run_times": {"this_property": ["Our DFT code, r²SCAN single point with density of states (10 atoms, 5×5×5 k-mesh, 1,210-point k-mesh for the density of states, spin-polarised): 44 s on 16 vCPUs (AMD EPYC)."]}}